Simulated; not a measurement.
{"formula": "SrHfO3", "space_group": "Cmcm", "property": "lattice thermal conductivity", "of": {"temperature_K": 300}, "method": {"name": "harmonic phonons by finite displacements in r²SCAN", "program": "Our DFT code for the forces and phonopy 4.13 for the interpolation, with our own scripts for the force constants and sums", "known_error": "In our tests of r²SCAN, 11 of 136 crystals with a measured structure had an imaginary mode, and in 7 crystals whose lowest mode was at 20i to 73i cm⁻¹, VASP's lay within 9 cm⁻¹ of it."}, "notes": ["The values leave out spin–orbit coupling.", "The remaining notes are on the crystal's structure and ground state.", "The gap in r²SCAN is typically 20 to 30% too narrow, by our tests."], "caution": "Some of these results are doubtful; see the notes after them.", "structure": {"cell": {"a": 8.13, "b": 8.225, "c": 8.183}, "sites": [["Sr", "4c", 0, 0.0065, 0.25], ["Sr", "4c", 0, 0.51, 0.25], ["Hf", "8d", 0.25, 0.25, 0], ["O", "8e", 0.2143, 0, 0], ["O", "8f", 0, 0.2832, 0.0434], ["O", "8g", 0.2053, 0.746, 0.25]], "relaxed_in": "r²SCAN", "starting_structure": "a calculated one from the Materials Project"}, "values": {"conductivity_W_per_m_K": null}, "ground_state": {"method": "r²SCAN", "program": "our DFT code", "energy_above_hull_meV_per_atom": 0, "magnetic_order": "none"}, "notes_on_the_results": {"notes": ["No conductivity was calculated, since the Boltzmann equation needs every phonon to be real.", "There are imaginary modes at 1 of the 6 wavevectors that were calculated. The lowest calculated mode is 77i cm⁻¹ at Γ. It has 79% of its kinetic energy on O and 21% on Sr. O moves furthest. So the crystal would distort at 0 K, unless zero-point motion prevents it. Heat can make such a structure stable, which harmonic phonons can't show."]}, "run_times": {"this_property": ["Our DFT code, r²SCAN single point, 23 runs (20 atoms, 32 k-points): 14 to 27 s each on 4 vCPUs (AMD EPYC), summing to 7.4 min.", "Our DFT code, r²SCAN single point, 60 runs (40 atoms, 16 k-points): 9 to 21 s each on 16 vCPUs (AMD EPYC), summing to 16 min.", "Our DFT code, r²SCAN DFPT permittivity and Born charges with their ground state (20 atoms, 32 k-points, 32-point k-mesh for the density and further k-points of its own for the field's response): 15 s on 16 vCPUs (AMD EPYC).", "phonopy, phonon spectrum and thermal properties from given force constants (20 atoms): 4 s on 4 vCPUs (AMD EPYC).", "phonopy, phonon density of states from given force constants (20 atoms): 2 s on 4 vCPUs (AMD EPYC).", "Together these used 4.9 vCPU-hours."]}}